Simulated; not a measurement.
{"formula": "Sr6Mn5O15", "space_group": "R32", "property": "dielectric response", "method": {"name": "r²SCAN+U (U = 1.7 eV on Mn) finite displacements for the vibrations and the Born charges, by forces and Berry phases, and HSE06 perturbation theory for the electronic permittivity, at 0 K, in its magnetic order", "program": "dft", "known_error": "In our tests of this method on magnetic insulators in which HSE06 gave a value, most of them with a U, the electronic permittivity was typically 5% from the measured one (12 crystals, whose mean errors reached 10%), and the static one typically 7% (15, many measured at room temperature, whose mean errors reached 21%)."}, "notes": ["Perturbation theory here doesn't take r²SCAN with spin, so the electronic permittivity is HSE06's, on the same structure.", "The indices and the reflectance, at normal incidence, hold well below the gap and above the vibrations, and the polarisability is by Clausius and Mossotti's relation. A single permittivity is a mean over directions, and the single index and the reflectance follow from the mean electronic permittivity. The principal indices are listed lowest first, and the birefringence is their spread.", "Tensors have x along a and y in the plane of a and b, and a Born tensor is that of the atom at its site's listed position, with a row for each direction of the field. An element's sites are numbered in the structure's order.", "The listed frequencies are harmonic, at Γ and transverse, with each degenerate set given once. Stability away from Γ wasn't calculated.", "The static permittivity is for a cell that keeps its shape, so it leaves out any part from a piezoelectric strain.", "The remaining notes are on the crystal's structure and ground state.", "In our tests on oxides, the gap in r²SCAN with a U missed measured ones by 0.5 eV on average, and was about as often too wide as too narrow.", "r²SCAN+U can choose the wrong magnetic order, or give one to a crystal that really has none."], "values": {"static_permittivity": 16.7, "electronic_permittivity": 4.29, "ionic_permittivity": 12.4, "refractive_index": 2.07, "principal_refractive_indices": [1.959, 1.959, 2.283], "birefringence": 0.324, "reflectance_below_the_gap": 0.122, "electronic_polarisability_Å3_per_formula_unit": 41.8, "static_permittivity_tensor": [[14.6, 0, 0], [0, 14.6, 0], [0, 0, 20.9]], "electronic_permittivity_tensor": [[3.84, 0, 0], [0, 3.84, 0], [0, 0, 5.21]], "born_charges_e": [{"site": "Sr1", "mean": 2.76, "tensor": [[2.75, 0, 0], [0, 2.89, -0.14], [0, -0.2, 2.65]]}, {"site": "Sr2", "mean": 2.7, "tensor": [[2.86, 0, 0], [0, 2.94, 0.47], [0, 0.46, 2.3]]}, {"site": "Mn1", "mean": 2.04, "tensor": [[1.18, 0, 0], [0, 1.18, 0], [0, 0, 3.76]]}, {"site": "Mn2", "mean": 3.44, "tensor": [[2.62, 0, 0], [0, 2.62, 0], [0, 0, 5.08]]}, {"site": "Mn3", "mean": 3.44, "tensor": [[2.21, -0.04, 0], [0.04, 2.21, 0], [0, 0, 5.89]]}, {"site": "O1", "mean": -2.07, "tensor": [[-2.25, 0, 0], [0, -1.09, 0.02], [0, -0.09, -2.87]]}, {"site": "O2", "mean": -2.11, "tensor": [[-1.55, 0.47, -0.34], [0.5, -2.34, 0.61], [-0.45, 0.79, -2.45]]}, {"site": "O3", "mean": -2.22, "tensor": [[-1.58, 0.49, -0.1], [0.57, -2.2, 0.15], [-0.17, 0.3, -2.87]]}], "infrared_active_frequencies_cm-1": [76, 80, 98, 103, 113, 114, 128, 144, 144, 162, 165, 180, 184, 203, 208, 210, 238, 278, 286, 287, 332, 337, 355, 371, 393, 407, 412, 424, 440, 452, 467, 534, 556, 566, 605, 611, 622, 642, 682], "permittivity_that_each_adds": [0.35, 0.82, 0.5, 0.64, 0.96, 0.69, 0.0, 0.78, 0.0, 0.09, 0.01, 0.04, 3.07, 0.04, 0.07, 0.0, 0.63, 0.01, 0.01, 0.0, 1.37, 0.05, 0.0, 0.02, 0.0, 0.79, 0.02, 0.02, 0.01, 0.27, 0.01, 0.26, 0.07, 0.06, 0.27, 0.37, 0.0, 0.04, 0.06], "other_optical_frequencies_cm-1": [97, 149, 172, 248, 294, 415, 478, 490, 625, 669, 703], "highest_polar_longitudinal_frequency_cm-1": 726}, "structure": {"cell": {"a": 9.561, "c": 12.683}, "sites": [["Sr", "9d", 0.3546, 0, 0], ["Sr", "9e", 0.6679, 0, 0.5], ["Mn", "3a", 0, 0, 0], ["Mn", "6c", 0, 0, 0.2057], ["Mn", "6c", 0, 0, 0.4037], ["O", "9e", 0.1523, 0, 0.5], ["O", "18f", 0.0116, 0.1635, 0.1246], ["O", "18f", 0.0095, 0.8484, 0.6868]], "relaxed_in": "r²SCAN+U (U = 1.7 eV on Mn)", "starting_structure": "a guess, made by putting other elements into another crystal's structure, and relaxing or resizing it with learned potentials"}, "ground_state": {"method": "r²SCAN+U", "program": "dft", "energy_above_hull_meV_per_atom": 17, "magnetic_order": "antiferromagnetic"}, "notes_on_the_results": {"notes": ["Of the 12.4 that the ions add to the mean permittivity, 3.07 comes from the vibration at 184 cm⁻¹ (kinetic energy 43% Sr, 31% Mn and 25% O) and 1.37 from that at 332 cm⁻¹ (53% O and 46% Mn). The lowest vibration that adds 0.1 or more is at 76 cm⁻¹ (62% O and 35% Sr), and adds 0.35. The polar vibrations' mean frequency, weighted by what each adds and taken over inverse squares, is 144 cm⁻¹.", "The lowest optical vibration's kinetic energy is 62% O and 35% Sr, and the highest one's 91% O.", "For comparison, the crystal was relaxed again and calculated wholly in PBEsol, with a U of 3.9 eV on Mn. Its volume there is 1.4% smaller. Its gap on the k-mesh is then 1.42 eV. That gives a mean electronic permittivity of 5.00 and a static one of 18.7, with the lowest vibration at 67 cm⁻¹. That relaxation, and any run in PBEsol with phonons or Berry phases, count in this record's times, but not in its values."]}, "run_times": {"this_property": ["r²SCAN+U finite-difference Γ-point phonons with their ground state (52 atoms, 3×3×3 k-mesh, spin-polarised): 16 min on 16 vCPUs (AMD EPYC).", "r²SCAN+U single point with Berry-phase polarisation, 27 runs (52 atoms, 3×3×3 k-mesh, spin-polarised): 22 s to 1.8 min each on 16 vCPUs, summing to 28 min.", "HSE06 single point (52 atoms, 2×2×2 k-mesh, spin-polarised): 75 s on 16 vCPUs (Intel Xeon).", "HSE06 DFPT permittivity and Born charges with their ground state (52 atoms, 2×2×2 k-mesh, further k-points of its own for the field's response, spin-polarised): 8.7 min on 32 vCPUs (Intel Xeon).", "PBEsol+U single point (52 atoms, 16 k-points, spin-polarised): 24 s on 4 vCPUs (AMD EPYC).", "PBEsol+U single point (52 atoms, 4×4×4 k-mesh, spin-polarised): 26 s on 16 vCPUs (AMD EPYC).", "PBEsol+U relaxation (52 atoms, 16 k-points, spin-polarised, 6 steps): 22 s on 16 vCPUs (AMD EPYC).", "PBEsol+U single point with band energies, 2 runs (52 atoms, 4×4×4 k-mesh, spin-polarised): 38 s (bands at 28 k-points) and 57 s (bands at 26 k-points) on 16 vCPUs (AMD EPYC).", "PBEsol+U DFPT Γ-point phonons, permittivity and Born charges with their ground state (52 atoms, 50 k-points, further k-points of its own for the field's response, spin-polarised): 23 min on 16 vCPUs (Intel Xeon).", "Together these used 23 vCPU-hours."]}}